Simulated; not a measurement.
{"material": "amorphous SiO₂/largely crystalline HfO₂ with an oxide layer of 75% Ga and 25% Sc", "family": "dipole layers between amorphous silica and largely crystalline hafnia", "design": {"dopant": "Sc", "codopant": "Ga", "share": 75}, "added_cations_1e14_per_cm2": {"Ga": 5.44, "Sc": 1.81}, "method": "Learned potentials made this structure. NEP89 quenched the two films, and PET-MAD relaxed them, and then, with every mass set to 25 u, melted the middle of the stack at 5000 K, held it at 3200 K for 4.5 ps, cooled it to 1400 K in 9 ps and then to 100 K, and relaxed it. r²SCAN at 500 eV (PAW, Γ point, dipole correction) then relaxed it for up to 12 steps, towards 0.12 eV/Å. Atoms tagged 0 stayed where the potentials put them, and those tagged 2 moved as one body. The undoped stacks' and crystalline oxides' values were calculated beforehand in the DFT code, with the same PAW files. A threshold shift is the vacuum step of a blank, which is the same stack with a layer of HfO₂, less this stack's.", "check_against_measurements": "This method missed its check: for six elements, differences between mean shifts were 0.32 V off, where 0.25 was allowed and predicting no change gives 0.44. That supports a large change's direction, and not its size. The other quantities are unchecked. No measured shift was compared for Ga. Measured with Sc alone, in other stacks: −0.05 V for a whole film of its oxide, with fixed charge taken out (Adachi et al., ECS Transactions 11(4), 157, 2007).", "limits": "There is no silicon channel, gate metal or fixed charge, and the layer was put at the interface by hand. The potentials have no explicit long-range electrostatics. PET-MAD's energies favour large dipoles more than r²SCAN's do, so it probably exaggerates differences between layers. The slab's free faces can set its gap. The melt's height is fixed by an assumed volume for each oxide, which the added thickness mostly repeats.", "note": "This is one small glass. Its step scatters from glass to glass by 0.6 to 1.2 V, depending on the layer, so only the mean of many is a prediction. A state's shares are as the DFT code divides it among the atoms, and another division would give other shares.", "zero_of_the_shifts": "The blank only adds HfO₂ to HfO₂, which should shift nothing, yet its vacuum step lies 0.26 ± 0.05 V from that of the stack with no layer, for an unknown cause. So the zero of these shifts is unsure by about that much, and those from the blank were mostly more negative than the measured ones.", "threshold_shift_of_all_cells_V": {"mean": 0.043, "standard_error": 0.068, "cells": 127, "mean_from_the_stack_with_no_layer": 0.308}, "r2SCAN": {"vacuum_step_hafnia_less_silica_eV": -2.3, "slab_gap_eV": 4.04, "highest_filled_state_shares": {"O": 0.96, "Si": 0.03, "Hf": 0.0, "Sc": 0.0, "Ga": 0.01}, "lowest_empty_state_shares": {"O": 0.51, "Si": 0.03, "Hf": 0.2, "Sc": 0.05, "Ga": 0.21}, "threshold_shift_V": 0.674, "largest_force_left_eV_per_angstrom": 0.075, "dopants": {"Ga": {"effective_coordination_number": 4.33, "oxygen_bond_angstrom": 1.898, "share_of_its_oxygens_on_Si": 0.5, "share_of_its_oxygens_on_Hf": 0.35}, "Sc": {"effective_coordination_number": 4.72, "oxygen_bond_angstrom": 2.092, "share_of_its_oxygens_on_Si": 0.18, "share_of_its_oxygens_on_Hf": 0.82}}, "Si_O_Si_bridges": 42, "oxygens_on_one_Si": 12, "O_O_bonds": 0}, "structure_from_the_learned_potentials": {"cell_angstrom": [10.5, 10.5, 29.0], "elements": "O Si O O O O O O O O O O O Si Si Si O O Si Si O O O O Si Si O Si Si O Si O Si O O O O Si O Si Si O O O Si O O O O O Si O O O O O O O Si O Si O Si O O Si Si Si Si O O O O Hf O O O Hf O O O Hf O O Hf O O Hf Hf O O Hf O O O O Hf O O O O Hf Hf O Hf O Hf Hf O Hf O O O Hf O O Hf O O Hf O O O Hf Hf O Hf O O O O Hf Hf O O Hf O O O O O Hf O O O Sc O O O Ga Ga Sc Ga Ga O O O O Ga O O Ga O O", "tags": "10011000111011110011001000001110011011000111110101101001111000011100110012112122211122112221111112212122222121121222112122112111221221122111222111111111111111111111", "positions_angstrom": [[6.423, 9.572, 12.945], [8.002, 7.991, 6.249], [7.133, 3.147, 7.62], [7.844, 6.551, 9.678], [2.372, 6.207, 11.35], [8.863, 3.274, 5.712], [6.727, 7.056, 5.862], [1.797, 2.548, 8.698], [0.701, 8.38, 11.321], [7.418, 4.303, 14.024], [3.268, 8.005, 9.884], [3.029, 1.208, 6.784], [9.58, 0.063, 11.986], [4.846, 9.637, 12.595], [10.295, 3.949, 11.746], [4.659, 6.99, 14.122], [7.755, 9.486, 5.587], [6.931, 1.698, 5.363], [6.508, 5.096, 12.876], [3.853, 1.326, 14.576], [6.109, 5.636, 7.995], [7.339, 0.576, 7.723], [0.402, 2.999, 10.606], [2.779, 5.827, 8.6], [5.842, 5.8, 6.408], [6.678, 1.872, 8.49], [9.803, 2.257, 8.167], [6.895, 0.259, 6.164], [4.526, 8.96, 9.673], [0.877, 7.111, 13.596], [0.98, 6.869, 11.984], [10.271, 7.116, 8.38], [10.006, 3.238, 6.849], [10.196, 1.78, 15.119], [6.238, 3.904, 11.775], [5.298, 10.439, 6.166], [7.308, 6.45, 12.537], [7.374, 2.772, 11.501], [10.113, 4.796, 7.295], [2.876, 5.554, 7.0], [8.895, 7.682, 9.038], [7.106, 2.03, 10.067], [8.727, 3.626, 11.581], [4.706, 9.869, 10.99], [10.291, 9.693, 10.831], [0.424, 3.396, 13.151], [8.03, 8.326, 7.833], [4.916, 5.946, 10.24], [1.516, 6.285, 6.416], [4.024, 0.393, 13.253], [0.864, 2.752, 14.579], [4.183, 9.732, 8.332], [7.394, 1.716, 12.813], [0.881, 2.665, 6.2], [4.234, 6.1, 6.277], [9.132, 8.915, 10.019], [2.388, 2.122, 14.591], [5.098, 2.375, 14.742], [3.328, 6.407, 10.038], [3.01, 3.944, 6.807], [10.464, 6.344, 6.956], [6.355, 4.455, 5.592], [4.367, 0.51, 7.37], [10.481, 5.571, 11.647], [0.461, 0.388, 9.858], [6.218, 6.525, 9.363], [2.219, 2.569, 7.119], [7.271, 3.165, 6.007], [0.433, 1.97, 9.369], [5.856, 8.107, 9.34], [9.401, 7.14, 5.95], [5.075, 1.674, 8.272], [2.189, 9.369, 18.014], [9.215, 10.085, 23.209], [9.046, 7.322, 18.039], [0.639, 7.135, 16.377], [5.715, 8.621, 21.816], [9.291, 5.875, 19.456], [2.215, 0.844, 21.629], [2.216, 3.37, 21.818], [7.466, 0.878, 23.585], [7.375, 8.431, 18.445], [0.306, 9.971, 19.491], [7.374, 9.914, 19.851], [7.464, 7.503, 22.106], [3.964, 6.129, 23.577], [5.738, 7.184, 18.109], [2.019, 5.803, 16.154], [2.216, 10.086, 23.211], [3.966, 8.937, 23.637], [9.213, 0.839, 21.626], [5.685, 0.598, 19.553], [5.798, 1.773, 17.85], [9.316, 4.499, 17.746], [2.811, 6.802, 17.784], [7.474, 7.201, 20.032], [7.412, 3.279, 18.154], [3.966, 0.879, 23.581], [2.216, 8.62, 21.818], [7.44, 0.718, 15.481], [5.716, 6.096, 21.624], [2.237, 5.831, 19.509], [3.965, 2.254, 22.11], [9.215, 3.364, 21.821], [5.715, 4.838, 23.206], [7.462, 3.689, 23.636], [3.964, 7.505, 22.108], [0.501, 3.172, 18.286], [7.464, 8.937, 23.633], [3.994, 8.412, 18.299], [4.05, 1.95, 19.958], [0.467, 3.686, 23.636], [7.548, 4.74, 19.615], [5.716, 10.088, 23.209], [9.217, 8.616, 21.818], [0.463, 6.127, 23.586], [9.126, 0.614, 19.513], [3.901, 4.687, 19.785], [9.219, 6.088, 21.625], [2.151, 0.45, 19.454], [2.21, 6.093, 21.627], [3.966, 3.688, 23.636], [2.189, 4.423, 17.77], [0.21, 8.635, 17.835], [0.465, 7.499, 22.111], [3.429, 6.559, 15.085], [5.701, 5.731, 19.519], [2.147, 1.888, 18.072], [0.466, 8.936, 23.637], [7.465, 6.13, 23.577], [8.722, 8.899, 13.973], [2.215, 4.837, 23.209], [7.464, 2.252, 22.111], [0.548, 7.2, 19.743], [5.651, 4.295, 18.032], [0.466, 2.251, 22.11], [5.715, 3.371, 21.815], [0.726, 4.124, 15.572], [8.825, 9.851, 17.808], [0.49, 4.641, 19.688], [5.718, 0.845, 21.629], [9.215, 4.836, 23.21], [0.463, 0.876, 23.581], [7.466, 1.998, 19.875], [7.662, 3.274, 16.176], [8.979, 4.703, 15.567], [9.361, 1.826, 17.829], [4.092, 0.342, 15.87], [4.223, 8.198, 13.086], [9.269, 0.549, 16.185], [6.921, 2.536, 14.573], [3.936, 3.2, 18.386], [8.061, 10.356, 12.945], [10.197, 7.953, 14.793], [10.419, 9.515, 15.974], [8.816, 6.592, 15.098], [5.751, 9.669, 17.774], [0.371, 1.978, 19.96], [5.818, 0.507, 16.42], [5.936, 7.526, 14.976], [3.916, 7.269, 19.987], [7.501, 7.514, 14.023], [3.995, 9.939, 19.674], [5.038, 5.575, 13.392]]}, "structure_after_r2SCAN": {"cell_angstrom": [10.5, 10.5, 29.0], "elements": "O Si O O O O O O O O O O O Si Si Si O O Si Si O O O O Si Si O Si Si O Si O Si O O O O Si O Si Si O O O Si O O O O O Si O O O O O O O Si O Si O Si O O Si Si Si Si O O O O Hf O O O Hf O O O Hf O O Hf O O Hf Hf O O Hf O O O O Hf O O O O Hf Hf O Hf O Hf Hf O Hf O O O Hf O O Hf O O Hf O O O Hf Hf O Hf O O O O Hf Hf O O Hf O O O O O Hf O O O Sc O O O Ga Ga Sc Ga Ga O O O O Ga O O Ga O O", "tags": "10011000111011110011001000001110011011000111110101101001111000011100110012112122211122112221111112212122222121121222112122112111221221122111222111111111111111111111", "positions_angstrom": [[6.361, 9.718, 12.934], [8.002, 7.991, 6.249], [7.133, 3.147, 7.62], [7.862, 6.534, 9.656], [2.376, 6.202, 11.317], [8.863, 3.274, 5.712], [6.727, 7.056, 5.862], [1.797, 2.548, 8.698], [0.717, 8.429, 11.311], [7.31, 4.399, 13.86], [3.302, 8.004, 9.9], [3.029, 1.208, 6.784], [9.559, 0.13, 11.93], [4.81, 9.732, 12.502], [10.228, 4.047, 11.614], [4.629, 7.066, 13.978], [7.755, 9.486, 5.587], [6.931, 1.698, 5.363], [6.395, 5.159, 12.704], [3.772, 1.412, 14.388], [6.109, 5.636, 7.995], [7.339, 0.576, 7.723], [0.373, 2.992, 10.601], [2.779, 5.827, 8.6], [5.842, 5.8, 6.408], [6.678, 1.872, 8.49], [9.803, 2.257, 8.167], [6.895, 0.259, 6.164], [4.553, 8.958, 9.648], [0.872, 7.046, 13.517], [0.983, 6.889, 11.886], [10.271, 7.116, 8.38], [10.006, 3.238, 6.849], [10.123, 1.789, 14.882], [6.162, 3.934, 11.636], [5.298, 10.439, 6.166], [7.184, 6.515, 12.335], [7.344, 2.845, 11.408], [10.113, 4.796, 7.295], [2.876, 5.554, 7.0], [8.895, 7.682, 9.038], [7.112, 2.005, 10.046], [8.661, 3.752, 11.426], [4.749, 9.935, 10.902], [10.284, 9.724, 10.809], [0.275, 3.599, 13.094], [8.03, 8.326, 7.833], [4.934, 5.95, 10.235], [1.516, 6.285, 6.416], [3.922, 0.48, 13.072], [0.779, 2.802, 14.424], [4.183, 9.732, 8.332], [7.406, 1.812, 12.718], [0.881, 2.665, 6.2], [4.234, 6.1, 6.277], [9.125, 8.905, 10.036], [2.311, 2.211, 14.384], [5.016, 2.46, 14.546], [3.354, 6.404, 10.02], [3.01, 3.944, 6.807], [10.464, 6.344, 6.956], [6.355, 4.455, 5.592], [4.367, 0.51, 7.37], [10.444, 5.656, 11.459], [0.468, 0.393, 9.831], [6.238, 6.525, 9.354], [2.219, 2.569, 7.119], [7.271, 3.165, 6.007], [0.431, 1.971, 9.353], [5.879, 8.104, 9.329], [9.401, 7.14, 5.95], [5.075, 1.674, 8.272], [2.13, 9.437, 17.767], [9.156, 10.118, 22.939], [8.99, 7.383, 17.808], [0.565, 7.156, 16.204], [5.656, 8.654, 21.545], [9.231, 5.916, 19.191], [2.156, 0.877, 21.359], [2.157, 3.403, 21.547], [7.406, 0.912, 23.314], [7.317, 8.479, 18.191], [0.252, 10.022, 19.253], [7.319, 9.959, 19.595], [7.405, 7.536, 21.835], [3.904, 6.162, 23.306], [5.677, 7.236, 17.857], [1.964, 5.87, 15.922], [2.156, 10.12, 22.94], [3.907, 8.97, 23.366], [9.154, 0.872, 21.356], [5.629, 0.636, 19.288], [5.776, 1.814, 17.594], [9.23, 4.555, 17.507], [2.733, 6.869, 17.547], [7.4, 7.245, 19.767], [7.357, 3.33, 17.926], [3.906, 0.912, 23.31], [2.156, 8.653, 21.548], [7.396, 0.738, 15.261], [5.657, 6.129, 21.354], [2.182, 5.875, 19.254], [3.906, 2.287, 21.839], [9.156, 3.398, 21.55], [5.656, 4.871, 22.935], [7.403, 3.722, 23.365], [3.904, 7.538, 21.837], [0.458, 3.24, 17.989], [7.405, 8.97, 23.362], [3.933, 8.464, 18.036], [3.992, 1.986, 19.686], [0.407, 3.719, 23.365], [7.487, 4.789, 19.378], [5.657, 10.121, 22.939], [9.158, 8.649, 21.547], [0.403, 6.16, 23.315], [9.082, 0.668, 19.254], [3.851, 4.731, 19.543], [9.159, 6.122, 21.354], [2.102, 0.507, 19.185], [2.15, 6.126, 21.356], [3.906, 3.721, 23.365], [2.175, 4.484, 17.536], [0.159, 8.688, 17.613], [0.405, 7.532, 21.84], [3.405, 6.676, 14.955], [5.642, 5.784, 19.255], [2.093, 1.943, 17.804], [0.406, 8.969, 23.366], [7.405, 6.163, 23.306], [8.691, 8.901, 13.777], [2.156, 4.87, 22.938], [7.405, 2.285, 21.84], [0.494, 7.244, 19.508], [5.6, 4.346, 17.778], [0.406, 2.284, 21.839], [5.656, 3.404, 21.544], [0.658, 4.092, 15.515], [8.775, 9.906, 17.561], [0.438, 4.688, 19.408], [5.658, 0.878, 21.358], [9.156, 4.869, 22.939], [0.404, 0.91, 23.31], [7.418, 2.044, 19.622], [7.624, 3.29, 15.953], [8.931, 4.716, 15.325], [9.324, 1.874, 17.567], [4.015, 0.421, 15.672], [4.188, 8.29, 12.974], [9.207, 0.579, 15.966], [6.839, 2.613, 14.389], [3.879, 3.268, 18.13], [8.025, 10.43, 12.869], [10.155, 7.979, 14.608], [10.386, 9.557, 15.749], [8.789, 6.598, 14.87], [5.696, 9.717, 17.518], [0.316, 2.034, 19.686], [5.763, 0.543, 16.166], [5.927, 7.553, 14.822], [3.859, 7.315, 19.725], [7.468, 7.526, 13.837], [3.946, 9.98, 19.415], [4.934, 5.641, 13.232]]}, "run_times": ["melt and quench of 2 cells with the learned potential PET-MAD, 64 runs (164 atoms): 2,055 to 5,384 s each on 4 vCPUs (AMD EPYC, Intel Xeon).", "r²SCAN relaxation, 128 runs (164 atoms): 103 to 858 s each on 16 vCPUs (AMD EPYC, Intel Xeon).", "HSE06 single point, 4 runs (164 atoms): 388 to 704 s each on 16 vCPUs (AMD EPYC, Intel Xeon)."]}